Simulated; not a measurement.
{"formula": "AgAu2Zn", "space_group": "Immm", "property": "orbital make-up of the electronic states", "method": {"name": "r²SCAN, with Löwdin's projections of the states", "program": "our DFT code", "known_error": "In our tests on 61 crystals, our DFT code and VASP agreed within 0.05 eV on a centre and 1 point on a share nine times in ten, but another choice of orbitals often changes a share by 10 to 60% of itself, and typically moves a centre by 0.1 eV, or by 0.3 for an early metal's d and 0.7 for a metal's p."}, "notes": ["Our DFT code projects the states on free atoms' orbitals, made orthogonal by Löwdin's method, and our own script averages over energy, so counts and shares are approximate.", "A shell's centre is the mean energy of the middle 80% of its filled states, over all its element's atoms, and its marks are the means around their 10% and 90% points. Its count includes its share of the bonds, so a formally empty shell has one too.", "In our tests against measurement (in arXiv:1505.05245 and arXiv:2007.11150), r²SCAN put the d states of Zn and Cd 1.6 to 3.2 eV too high.", "Energies are from the Fermi level, and states are counted down to −12 eV, or −17 for Zn 3d. A shell may have gaps between its marks, so its centre is a mean and needn't be a level. Weight in a distant band can pull a mark far out, and the centre too.", "Densities of states are of both spins, and are converged to about 5%, except beside narrow peaks and in dips. Those at the Fermi level are averaged over about 0.1 eV, so beside a steep edge they take in its tail.", "These states are calculated without spin–orbit coupling, which would split Au 5d."], "caution": "Some of these results are doubtful; see the notes after them.", "structure": {"cell": {"a": 3.679, "b": 4.312, "c": 8.391}, "sites": [["Ag", "2a", 0, 0, 0], ["Au", "4j", 0.5, 0, 0.2706], ["Zn", "2c", 0.5, 0.5, 0]], "relaxed_in": "r²SCAN", "starting_structure": "a calculated one from the Alexandria database"}, "values": {"filled_shells": {"Ag 4d": {"electrons_per_atom": 9.9, "centre_eV": -4.92, "lower_mark_eV": -6.5, "upper_mark_eV": -3.3}, "Au 5d": {"electrons_per_atom": 9.8, "centre_eV": -4.74, "lower_mark_eV": -6.6, "upper_mark_eV": -3.1}, "Zn 3d": {"electrons_per_atom": 10.0, "centre_eV": -7.78, "lower_mark_eV": -8.0, "upper_mark_eV": -6.8}}, "states_at_the_fermi_level_per_eV_per_atom": 0.29, "mean_states_per_eV_per_atom_in_ranges_from_the_fermi_level": {"−1.5 to 0 eV": 0.26, "−0.3 to 0 eV": 0.28, "0 to 0.3 eV": 0.28, "0 to 1.5 eV": 0.24}, "shares_at_the_fermi_level_percent": {"Au 5d": 16, "Ag 4d": 3, "the rest": 81}, "states_at_the_fermi_level_per_eV_per_atom_of_its_element": {"Ag 4d": 0.037, "Au 5d": 0.091, "Zn 3d": 0.005}}, "ground_state": {"method": "r²SCAN", "program": "our DFT code", "energy_above_hull_meV_per_atom": 37, "magnetic_order": "none"}, "notes_on_the_results": {"notes": ["Within 1.5 eV of the Fermi level the density of states, per eV and atom and averaged over about 0.1 eV, is highest (0.29) at −0.05 eV. Within 1.5 eV of the Fermi level it is lowest (0.21) at +1.20 eV.", "The rest of the states lies in shells that aren't named, such as most elements' outer s, or in no orbital, as between the atoms. At the Fermi level it is so large that the named shells are a poor description. Most metals' empty p shells aren't projected on, so their neighbours' counts and shares take in part of that weight.", "The remaining notes are on the crystal's structure and ground state.", "The crystal's relaxation began in space group C2/m with 4 atoms in the primitive cell, and ended within 0.03 Å of the higher symmetry of space group Immm.", "The crystal lies 37 meV per atom above another structure of this formula, one built by analogy with a form of CuAgAu₂, in space group P4/mmm."]}, "run_times": {"this_property": ["Our DFT code, r²SCAN single point with density of states (4 atoms, 11×11×11 k-mesh, 19×19×19 k-mesh for the density of states): 24 s on 16 vCPUs (Intel Xeon)."]}}